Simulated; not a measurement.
{"material": "amorphous SiO₂/largely crystalline HfO₂ with an oxide layer of 50% Lu and 50% Pm", "family": "dipole layers between amorphous silica and largely crystalline hafnia", "design": {"dopant": "Lu", "codopant": "Pm", "share": 50}, "added_cations_1e14_per_cm2": {"Lu": 3.63, "Pm": 3.63}, "method": "Learned potentials made this structure. NEP89 quenched the two films, and PET-MAD relaxed them, and then, with every mass set to 25 u, melted the middle of the stack at 5000 K, held it at 3200 K for 4.5 ps, cooled it to 1400 K in 9 ps and then to 100 K, and relaxed it. r²SCAN in our DFT code at 500 eV (PAW, Γ point, dipole correction) then relaxed it for up to 12 steps, towards 0.12 eV/Å. Atoms tagged 0 stayed where the potentials put them, and those tagged 2 moved as one body. The undoped stacks' and crystalline oxides' values were calculated beforehand in our DFT code, with the same PAW files. A threshold shift is the vacuum step of a blank, which is the same stack with a layer of HfO₂, less this stack's. The learned potential is poor for open 4f shells, so it melted La in place of Pm, and only the DFT relaxation tells the two apart. There Pm is trivalent, with its 4f electrons held in the core, so their levels are left out of the gap.", "check_against_measurements": "This method missed its check: for six elements, differences between mean shifts were 0.32 V off, where 0.25 was allowed and predicting no change gives 0.44. That supports a large change's direction, and not its size. The other quantities are unchecked. No measured shift was compared for Lu. No measured shift was compared for Pm.", "limits": "There is no silicon channel, gate metal or fixed charge, and the layer was put at the interface by hand. The potentials have no explicit long-range electrostatics. PET-MAD's energies favour large dipoles more than r²SCAN's do, so it probably exaggerates differences between layers. The slab's free faces can set its gap. The melt's height is fixed by an assumed volume for each oxide, which the added thickness mostly repeats.", "note": "This is one small glass. Its step scatters from glass to glass by 0.6 to 1.2 V, depending on the layer, so only the mean of many is a prediction. A state's shares are as our DFT code divides it among the atoms, and another division would give other shares.", "caution": "Some of these results are doubtful; see the notes after them.", "zero_of_the_shifts": "The blank only adds HfO₂ to HfO₂, which should shift nothing, yet its vacuum step lies 0.26 ± 0.05 V from that of the stack with no layer, for an unknown cause. So the zero of these shifts is unsure by about that much, and those from the blank were mostly more negative than the measured ones.", "threshold_shift_of_all_cells_V": {"mean": -0.48, "standard_error": 0.073, "cells": 127, "mean_from_the_stack_with_no_layer": -0.215}, "r2SCAN": {"vacuum_step_hafnia_less_silica_eV": -1.557, "slab_gap_eV": 4.06, "highest_filled_state_shares": {"Si": 0.01, "O": 0.93, "Hf": 0.01, "Pm": 0.01, "Lu": 0.04}, "lowest_empty_state_shares": {"Si": 0.04, "O": 0.41, "Hf": 0.0, "Pm": 0.54, "Lu": 0.0}, "threshold_shift_V": 0.316, "largest_force_left_eV_per_angstrom": 0.046, "dopants": {"Lu": {"effective_coordination_number": 5.42, "oxygen_bond_angstrom": 2.214, "share_of_its_oxygens_on_Si": 0.45, "share_of_its_oxygens_on_Hf": 0.59}, "Pm": {"effective_coordination_number": 4.3, "oxygen_bond_angstrom": 2.298, "share_of_its_oxygens_on_Si": 0.59, "share_of_its_oxygens_on_Hf": 0.41}}, "Si_O_Si_bridges": 38, "oxygens_on_one_Si": 20, "O_O_bonds": 0}, "structure_from_the_learned_potentials": {"cell_angstrom": [10.5, 10.5, 29.0], "elements": "Si Si O O O O Si Si O Si Si Si O O Si O O O O O Si Si Si O Si Si O O Si Si O Si O O O O O Si Si O O O O O O O O O O O Si O Si O O O Si O O O Si O O O O O O O O Si Si O O O O O Hf Hf Hf O O O Hf O O O O O Hf O Hf O Hf O O O O Hf O O Hf O Hf Hf Hf O O Hf Hf O Hf O O O O O Hf O O O O O Hf Hf Hf O Hf O Hf O O O O O O Hf O O O O O Hf O Hf O Pm O O Pm O O Lu O O O O Lu O Pm O Pm Lu Lu O", "tags": "11101110100010000010101010011111000100001110011001001010010111100110010111211111121212222121212112221222111211222212111221212112221111222222112111111111111111111111", "positions_angstrom": [[7.38, 3.539, 15.056], [8.308, 0.886, 9.082], [3.699, 4.094, 10.823], [2.651, 1.291, 7.064], [2.75, 2.037, 12.188], [3.04, 9.781, 14.614], [5.4, 1.937, 13.76], [8.625, 1.405, 5.955], [6.277, 7.884, 14.602], [2.862, 2.906, 6.995], [1.826, 6.92, 8.347], [10.411, 3.842, 5.905], [4.334, 1.52, 10.183], [6.499, 3.457, 7.228], [7.624, 4.631, 7.272], [4.256, 3.054, 6.073], [7.015, 5.874, 6.448], [8.949, 10.359, 5.532], [3.921, 9.52, 11.182], [7.37, 8.236, 5.406], [1.443, 1.768, 11.193], [3.783, 0.12, 7.102], [2.447, 4.194, 9.744], [3.461, 9.398, 6.07], [7.883, 7.754, 11.537], [7.291, 8.768, 8.613], [8.755, 1.414, 7.598], [0.767, 8.972, 12.792], [1.72, 5.981, 14.675], [10.406, 7.632, 13.045], [6.961, 2.276, 14.072], [2.443, 8.606, 15.541], [2.096, 7.242, 5.201], [6.136, 8.044, 7.722], [7.091, 1.838, 5.468], [5.322, 2.732, 12.3], [9.135, 4.276, 6.818], [0.604, 6.722, 5.689], [6.324, 7.329, 6.259], [3.176, 3.6, 8.453], [2.488, 4.566, 14.571], [0.344, 1.12, 12.114], [7.857, 2.138, 10.012], [7.843, 4.937, 8.836], [9.776, 2.42, 5.323], [7.491, 7.881, 9.967], [1.398, 8.173, 9.244], [1.421, 3.504, 6.488], [3.222, 7.095, 7.524], [1.944, 5.668, 9.446], [3.409, 7.758, 6.046], [8.639, 8.682, 7.653], [2.923, 3.189, 15.387], [4.869, 7.239, 5.537], [5.453, 0.348, 13.693], [10.0, 7.893, 5.424], [8.78, 8.806, 6.005], [1.956, 0.522, 10.196], [7.026, 10.352, 8.86], [0.843, 8.971, 15.589], [4.037, 2.595, 11.356], [3.099, 3.539, 16.961], [1.287, 3.159, 10.333], [5.224, 0.85, 6.877], [3.758, 9.966, 8.563], [0.811, 6.305, 13.341], [0.872, 6.139, 16.055], [0.204, 5.249, 5.068], [0.657, 6.54, 7.306], [3.578, 0.052, 10.039], [5.748, 2.313, 6.356], [9.472, 0.023, 9.76], [8.462, 9.298, 16.329], [3.697, 2.788, 19.797], [7.922, 2.524, 23.927], [0.757, 7.92, 18.161], [7.584, 5.995, 18.388], [4.946, 4.385, 19.821], [5.032, 7.734, 19.772], [6.209, 4.357, 18.304], [9.711, 0.924, 14.827], [2.672, 6.029, 23.92], [10.067, 7.807, 19.858], [10.363, 2.527, 23.869], [8.904, 6.001, 19.99], [7.924, 6.023, 23.922], [2.665, 9.528, 23.924], [10.317, 7.78, 21.913], [9.068, 7.776, 23.499], [3.799, 6.026, 19.246], [6.481, 9.524, 22.399], [0.907, 0.84, 18.186], [9.069, 0.773, 23.501], [3.402, 0.763, 18.288], [7.594, 4.271, 22.11], [7.48, 2.741, 16.452], [6.229, 6.034, 20.298], [3.815, 0.775, 23.5], [5.067, 0.774, 21.915], [7.596, 0.772, 22.113], [10.017, 0.852, 19.774], [5.068, 7.773, 21.912], [3.815, 7.777, 23.496], [3.818, 4.276, 23.501], [4.889, 0.735, 19.733], [6.245, 7.667, 18.23], [8.893, 2.572, 20.111], [1.232, 6.029, 22.393], [2.148, 9.636, 18.508], [3.678, 9.247, 19.721], [6.482, 6.023, 22.398], [7.595, 7.775, 22.111], [5.067, 4.274, 21.916], [10.319, 0.775, 21.914], [6.149, 9.54, 20.232], [10.364, 6.028, 23.866], [9.755, 7.804, 16.441], [0.957, 6.055, 20.139], [8.23, 6.34, 16.34], [2.345, 7.779, 22.105], [2.347, 0.778, 22.108], [1.004, 9.538, 20.228], [6.481, 2.521, 22.4], [7.436, 2.561, 18.55], [1.229, 9.529, 22.394], [8.782, 4.223, 18.173], [2.228, 2.454, 18.53], [10.359, 9.529, 23.869], [1.232, 2.527, 22.396], [2.67, 2.528, 23.925], [6.164, 2.52, 20.248], [9.271, 7.659, 14.232], [0.982, 2.492, 20.246], [8.982, 9.602, 19.934], [5.106, 9.524, 23.867], [9.069, 4.272, 23.497], [5.112, 2.524, 23.873], [5.114, 6.028, 23.872], [7.917, 9.524, 23.932], [2.346, 4.277, 22.11], [1.687, 2.144, 15.232], [10.064, 4.272, 19.807], [10.318, 4.273, 21.911], [7.453, 6.392, 14.467], [4.282, 2.566, 14.728], [7.829, 10.217, 14.345], [8.81, 1.081, 18.1], [2.828, 7.216, 14.692], [9.98, 2.693, 16.255], [8.848, 4.083, 14.661], [9.572, 7.636, 11.59], [1.071, 0.36, 14.076], [3.0, 8.427, 17.046], [6.196, 0.856, 18.267], [7.346, 9.025, 12.338], [6.345, 4.754, 14.779], [0.413, 9.386, 10.573], [0.917, 4.102, 18.235], [7.371, 4.086, 10.718], [7.426, 6.334, 12.244], [4.662, 8.742, 13.176], [7.548, 9.603, 18.319], [1.934, 6.027, 18.143], [8.811, 7.713, 18.267]]}, "structure_after_r2SCAN": {"cell_angstrom": [10.5, 10.5, 29.0], "elements": "Si Si O O O O Si Si O Si Si Si O O Si O O O O O Si Si Si O Si Si O O Si Si O Si O O O O O Si Si O O O O O O O O O O O Si O Si O O O Si O O O Si O O O O O O O O Si Si O O O O O Hf Hf Hf O O O Hf O O O O O Hf O Hf O Hf O O O O Hf O O Hf O Hf Hf Hf O O Hf Hf O Hf O O O O O Hf O O O O O Hf Hf Hf O Hf O Hf O O O O O O Hf O O O O O Hf O Hf O Pm O O Pm O O Lu O O O O Lu O Pm O Pm Lu Lu O", "tags": "11101110100010000010101010011111000100001110011001001010010111100110010111211111121212222121212112221222111211222212111221212112221111222222112111111111111111111111", "positions_angstrom": [[7.821, 3.704, 14.934], [8.298, 0.904, 9.085], [3.84, 4.184, 10.763], [2.651, 1.291, 7.064], [2.979, 2.12, 12.136], [3.394, 10.0, 14.474], [5.768, 2.154, 13.622], [8.625, 1.405, 5.955], [6.508, 8.067, 14.55], [2.862, 2.906, 6.995], [1.826, 6.92, 8.347], [10.411, 3.842, 5.905], [4.49, 1.596, 10.09], [6.499, 3.457, 7.228], [7.624, 4.631, 7.272], [4.256, 3.054, 6.073], [7.015, 5.874, 6.448], [8.949, 10.359, 5.532], [4.116, 9.643, 11.178], [7.37, 8.236, 5.406], [1.622, 1.881, 11.19], [3.783, 0.12, 7.102], [2.542, 4.269, 9.747], [3.461, 9.398, 6.07], [8.1, 7.826, 11.481], [7.291, 8.768, 8.613], [8.755, 1.414, 7.598], [0.982, 9.145, 12.675], [2.061, 6.199, 14.511], [10.67, 7.78, 12.914], [7.337, 2.528, 13.86], [2.803, 8.811, 15.393], [2.096, 7.242, 5.201], [6.136, 8.044, 7.722], [7.091, 1.838, 5.468], [5.59, 2.864, 12.121], [9.135, 4.276, 6.818], [0.604, 6.722, 5.689], [6.324, 7.329, 6.259], [3.176, 3.6, 8.453], [2.838, 4.787, 14.416], [0.503, 1.273, 12.096], [7.865, 2.156, 10.015], [7.843, 4.937, 8.836], [9.776, 2.42, 5.323], [7.557, 7.897, 9.961], [1.422, 8.218, 9.181], [1.421, 3.504, 6.488], [3.222, 7.095, 7.524], [1.99, 5.721, 9.465], [3.409, 7.758, 6.046], [8.639, 8.682, 7.653], [3.264, 3.411, 15.236], [4.869, 7.239, 5.537], [5.87, 0.558, 13.625], [10.0, 7.893, 5.424], [8.78, 8.806, 6.005], [2.108, 0.634, 10.187], [7.026, 10.352, 8.86], [1.211, 9.201, 15.47], [4.24, 2.689, 11.257], [3.518, 3.774, 16.796], [1.394, 3.27, 10.376], [5.224, 0.85, 6.877], [3.758, 9.966, 8.563], [1.11, 6.476, 13.198], [1.252, 6.41, 15.906], [0.204, 5.249, 5.068], [0.657, 6.54, 7.306], [3.72, 0.131, 10.018], [5.748, 2.313, 6.356], [9.478, 0.065, 9.763], [8.771, 9.484, 16.15], [4.109, 3.045, 19.623], [8.345, 2.781, 23.769], [1.162, 8.159, 18.015], [7.989, 6.221, 18.251], [5.354, 4.631, 19.664], [5.441, 7.971, 19.615], [6.617, 4.59, 18.15], [10.021, 1.044, 14.739], [3.095, 6.285, 23.762], [10.483, 8.043, 19.704], [10.786, 2.784, 23.712], [9.329, 6.233, 19.838], [8.347, 6.279, 23.764], [3.088, 9.784, 23.766], [10.74, 8.036, 21.755], [9.491, 8.033, 23.341], [4.217, 6.27, 19.081], [6.904, 9.78, 22.241], [1.318, 1.087, 18.009], [9.492, 1.03, 23.344], [3.811, 0.998, 18.154], [8.018, 4.527, 21.952], [7.85, 2.864, 16.306], [6.648, 6.276, 20.138], [4.238, 1.032, 23.342], [5.491, 1.031, 21.757], [8.02, 1.028, 21.955], [10.443, 1.09, 19.621], [5.491, 8.03, 21.755], [4.239, 8.034, 23.338], [4.241, 4.533, 23.343], [5.298, 0.975, 19.582], [6.654, 7.907, 18.082], [9.308, 2.803, 19.966], [1.655, 6.286, 22.235], [2.556, 9.874, 18.344], [4.086, 9.469, 19.543], [6.905, 6.28, 22.24], [8.019, 8.032, 21.953], [5.491, 4.531, 21.758], [10.742, 1.032, 21.756], [6.561, 9.783, 20.078], [10.788, 6.285, 23.709], [10.115, 8.024, 16.298], [1.385, 6.298, 19.98], [8.599, 6.549, 16.228], [2.769, 8.036, 21.947], [2.77, 1.035, 21.95], [1.43, 9.801, 20.067], [6.904, 2.778, 22.242], [7.837, 2.802, 18.409], [1.652, 9.785, 22.236], [9.185, 4.436, 18.021], [2.645, 2.696, 18.355], [10.783, 9.785, 23.711], [1.655, 2.784, 22.238], [3.094, 2.784, 23.767], [6.575, 2.772, 20.098], [9.569, 7.834, 14.127], [1.406, 2.734, 20.085], [9.407, 9.846, 19.779], [5.53, 9.78, 23.709], [9.492, 4.529, 23.339], [5.536, 2.78, 23.715], [5.537, 6.284, 23.715], [8.34, 9.781, 23.774], [2.77, 4.534, 21.952], [2.015, 2.365, 15.15], [10.48, 4.502, 19.642], [10.741, 4.53, 21.753], [7.725, 6.631, 14.401], [4.619, 2.782, 14.552], [8.167, 10.397, 14.2], [9.234, 1.323, 17.943], [3.164, 7.447, 14.494], [10.308, 2.743, 16.177], [9.322, 4.159, 14.613], [9.789, 7.742, 11.489], [1.382, 0.54, 13.977], [3.398, 8.64, 16.882], [6.597, 1.094, 18.133], [7.61, 9.108, 12.307], [6.773, 4.918, 14.71], [0.541, 9.524, 10.481], [1.321, 4.33, 18.065], [7.582, 4.122, 10.756], [7.696, 6.404, 12.212], [5.002, 9.039, 13.131], [7.947, 9.834, 18.172], [2.343, 6.262, 17.984], [9.215, 7.949, 18.127]]}, "notes_on_the_results": {"known_limit": "Where our DFT code holds a lanthanide's 4f shell in the core, it uses pslibrary's PAW files with an added f projector. That projector was set by agreement with VASP, so a repeat in VASP isn't wholly independent. "}, "run_times": ["melt and quench of 2 cells with the learned potential PET-MAD, 64 runs (164 atoms): 2,799 to 5,466 s each on 4 vCPUs (AMD EPYC, Intel Xeon).", "r²SCAN relaxation in our DFT code, 128 runs (164 atoms): 192 to 1,588 s each on 16 vCPUs (AMD EPYC, Intel Xeon).", "HSE06 single point in our DFT code, 4 runs (164 atoms): 889 to 1,066 s each on 16 vCPUs (Intel Xeon)."]}